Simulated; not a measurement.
{"formula": "TlSbO2", "space_group": "C2/c", "property": "electric field gradients and quadrupole couplings", "method": {"name": "r²SCAN+rVV10", "program": "dft", "known_error": "In our tests on 74 crystals, 83 quadrupole couplings of various elements lay typically 10% from the measured ones, and within 25% four times in five, though small ones can be far off."}, "notes": ["The gradients are for atoms at rest. Vzz is the tensor's principal value of largest size. A coupling is the size of eQVzz/h, for the isotope's tabulated quadrupole moment Q (Stone, IAEA, INDC(NDS)-0833, 2021).", "Spin–orbit coupling is left out, which can move the gradients at and beside Tl and Sb. In our tests it moved some heavy elements' by next to nothing, and Bi's in Bi₂Se₃ by over half.", "We haven't compared a gradient at Tl with measurement, so the known error doesn't cover it.", "The remaining notes are on the crystal's structure and ground state.", "The gap in r²SCAN+rVV10 is typically 20 to 30% too narrow, by our tests."], "values": {"sites": {"Tl": {"Vzz_1e21_V_per_m2": 11.8, "asymmetry": 0.46}, "Sb": {"Vzz_1e21_V_per_m2": -33.5, "asymmetry": 0.4, "Vzz_axis": "along b", "isotope": "121Sb", "quadrupole_coupling_size_MHz": 439, "highest_NQR_line_MHz": 128}, "O": {"Vzz_1e21_V_per_m2": 6.53, "asymmetry": 0.69, "isotope": "17O", "quadrupole_coupling_size_MHz": 4.04, "highest_NQR_line_MHz": 1.12}}}, "structure": {"cell": {"a": 7.326, "b": 10.269, "c": 5.414, "beta": 128.6}, "sites": [["Tl", "4e", 0, 0.1462, 0.25], ["Sb", "4e", 0, 0.5888, 0.25], ["O", "8f", 0.2154, 0.4796, 0.2247]], "relaxed_in": "r²SCAN+rVV10", "starting_structure": "a calculated one from the Open Quantum Materials Database"}, "ground_state": {"method": "r²SCAN+rVV10", "program": "dft", "energy_above_hull_meV_per_atom": 10, "magnetic_order": "none"}, "notes_on_the_results": {"notes": ["By Löwdin's projections, Sb's p orbital along the axis of Vzz holds 0.93 electrons, and the two across it 0.55 each on average. These counts move charge from anions to cations, so they compare only between sites with like neighbours, and to about 0.03 electron. In our tests such counts followed large changes of a gradient, but not always those of about 10%.", "The remaining notes are on the crystal's structure and ground state.", "The crystal lies 10 meV per atom above another structure of this formula, one from our own calculations in space group Pbcm."]}, "run_times": {"this_property": ["r²SCAN+rVV10 single point with electric field gradients (8 atoms, 245 k-points): 26 s on 4 vCPUs (Intel Xeon).", "r²SCAN+rVV10 single point (8 atoms, 245 k-points): 30 s on 4 vCPUs (Intel Xeon).", "Together these used 3.7 vCPU-minutes."]}}